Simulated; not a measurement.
{"formula": "In2Te5", "space_group": "I4/m", "property": "relaxed structure and formation energy", "method": {"name": "r²SCAN+rVV10", "program": "dft", "known_error": "On compounds with a large volume per atom in our tests, it missed measured formation enthalpies by 0.06 eV per atom and volumes by 1.7% on average. Its competing phases and elements may have used one too. Put on one zero, their energies agreed within 0.13 meV per atom in nine of ten, but about one magnetic run in fifty ended in another state."}, "notes": ["A learned potential took the relaxation's first steps, and DFT finished it. No distortion of lower symmetry was looked for, except any that an order of spins or orbitals brings, so the crystal may be unstable against one.", "The values with spin–orbit coupling rest on a further run, with no atom moved. All the others leave it out.", "The hull is built from a list of measured and predicted phases of these elements, in the same method. Most of those were relaxed by a learned potential and then loosely by DFT, which in a few left the potential's cell as it was.", "A label such as Te1 counts that element's sites, in the structure's order.", "The formation energy is relative to fcc In and trigonal Te.", "The gap in r²SCAN+rVV10 is typically 20 to 30% too narrow, by our tests."], "structure": {"cell": {"a": 8.105, "c": 7.352}, "sites": [["In", "4d", 0, 0.5, 0.25], ["Te", "2a", 0, 0, 0], ["Te", "8h", 0.1947, 0.3201, 0]], "relaxed_in": "r²SCAN+rVV10", "before_relaxation": {"source": "a calculated one from the Alexandria database", "space_group": "I4/m", "cell": {"a": 8.266, "c": 7.481}, "sites": [["In", "4d", 0, 0.5, 0.25], ["Te", "2a", 0, 0, 0], ["Te", "8h", 0.1885, 0.3175, 0]]}}, "values": {"formation_energy_eV_per_atom": -0.309, "energy_above_hull_meV_per_atom": 0, "cohesive_energy_eV_per_atom": 2.85, "band_gap_eV": 1.2, "gap_is_direct": false, "least_direct_gap_eV": 1.26, "density_g_per_cm3": 5.97, "volume_Å3_per_atom": 34.49, "magnetic_order": "none", "formation_energy_with_spin_orbit_eV_per_atom": -0.305, "band_gap_with_spin_orbit_eV": 1.16, "least_direct_gap_with_spin_orbit_eV": 1.22, "dimensions_of_bonding": 3, "is_polar": false, "nearest_neighbours_Å": {"In–Te": 2.83, "Te–Te": 3.04}, "neighbours": {"In": "4 Te at 2.83 Å [InTe₄ tetrahedron, angles 99 to 115°]", "Te1": "4 Te at 3.04 Å", "Te2": "2 In at 2.83 Å and 1 Te at 3.04 Å"}, "shortest_distances_of_other_pairs_Å": {"In–In": 3.68}, "lowest_mixture_of_other_formulas": [{"formula": "In2Te3", "space_group": "Cc", "share_of_atoms": 0.714, "formation_energy_eV_per_atom": -0.42, "structure_is_from": "our own calculations"}, {"formula": "Te", "share_of_atoms": 0.286}], "energy_above_that_mixture_meV_per_atom": -9}, "measured": ["Measured on In2Te5 (phase not stated): formation enthalpy -45.8 kcal/mol (298 K).", "Measured on In2Te5 (phase not stated): formation enthalpy -191.7 kJ/mol.", "Measured on In2Te5 (phase not stated): formation enthalpy -0.2596 eV/atom (298.15 K).", "Measured on In2Te5 (C2/c): volume 35.19 Å³/atom (diffraction)."], "notes_on_the_results": {"notes": ["Through its 4 Te, In shares edges with 2 In.", "Another structure of this formula, a measured one (COD 2106460) in space group C2/c, lies 3 meV per atom above the crystal, which counts as a tie, and has nearly the same volume.", "No moments survive from a start with parallel spins.", "The band gap is indirect, from a point near k = (0.5, 0.5, 0.25) to a point near k = (0.04, 0, 0.53). The least direct gap lies at a point near k = (0.5, 0.5, 0.25). Here k is in the reciprocal axes of the conventional cell."]}, "run_times": {"relaxation_and_ground_state": ["The learned potential PET-MAD, first guess at the structure, which DFT may not use (7 atoms): 10 s on 4 vCPUs (Intel Xeon).", "r²SCAN+rVV10 single point, 3 runs (7 atoms): from 9 s (32 k-points, spin-polarised) to 18 s (192 k-points) on 4 vCPUs (AMD EPYC), summing to 36 s.", "r²SCAN+rVV10 relaxation (7 atoms, 32 k-points, 7 steps): 16 s on 4 vCPUs (AMD EPYC).", "r²SCAN+rVV10 single point with band energies, 4 runs (7 atoms, 45 k-points): from 9 s (bands at 17 k-points) to 23 s (bands at 68 k-points) on 4 vCPUs (AMD EPYC), summing to 65 s.", "r²SCAN+rVV10+SOC single point with band energies (7 atoms, 3×3×3 k-mesh, bands at 10 k-points): 10 s on 16 vCPUs (AMD EPYC).", "Together these used 11 vCPU-minutes."]}}